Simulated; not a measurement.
{"formula": "SrBr2·H2O", "space_group": "Pnma", "property": "effective masses", "method": {"name": "r²SCAN without spin–orbit coupling or phonons, as the bare bands' conductivity masses, averaged over each edge's carriers at 300 K", "program": "The DFT code and BoltzTraP2 26.3.1", "known_error": "In our tests against HSE06 with spin–orbit coupling, r²SCAN's mean masses were 8% off for the electrons of 12 semiconductors and 13% off for the holes of nine, which were mostly too light."}, "notes": ["A carrier's mass is the harmonic mean over directions.", "The distance to the next band is the least at one k-point, among the states within 0.1 eV of the edge.", "The remaining notes are on the crystal's structure and ground state.", "The gap in r²SCAN is typically 20 to 30% too narrow, by our tests."], "values": {"electron_mass_mₑ": 0.33, "electron_masses_by_direction_mₑ": {"along b": 0.31, "along c": 0.34, "along a": 0.34}, "electron_density_of_states_mass_mₑ": 0.33, "effective_density_of_conduction_states_at_300_K_per_cm3": 4.7e+18, "conduction_bottom_at": "Γ", "distance_to_the_next_conduction_band_eV": 0.33, "hole_mass_mₑ": 1.9, "hole_masses_by_direction_mₑ": {"along a": 1.0, "along b": 2.4, "along c": 5.2}, "hole_density_of_states_mass_mₑ": 2.3, "effective_density_of_valence_states_at_300_K_per_cm3": 8.5e+19, "valence_top_at": "Γ", "distance_to_the_next_valence_band_eV": 0.0}, "structure": {"cell": {"a": 11.464, "b": 4.31, "c": 9.227}, "sites": [["Sr", "4c", 0.19, 0.25, 0.1141], ["O", "4c", 0.1745, 0.25, 0.6127], ["H", "4c", 0.1188, 0.25, 0.6922], ["H", "4c", 0.126, 0.25, 0.5264], ["Br", "4c", 0.3847, 0.25, 0.848], ["Br", "4c", 0.3985, 0.25, 0.3848]], "relaxed_in": "r²SCAN", "starting_structure": "a calculated one from the Materials Project"}, "ground_state": {"method": "r²SCAN", "program": "dft", "energy_above_hull_meV_per_atom": 0, "magnetic_order": "none"}, "run_times": {"this_property": ["r²SCAN single point with band energies, 6 runs (24 atoms, 24 k-points): from 8 s (bands at 30 k-points) to 20 s (bands at 320 k-points) on 16 vCPUs (AMD EPYC), summing to 91 s.", "BoltzTraP2, band interpolation and Boltzmann transport (24 atoms, 8 bands, 444 irreducible k-points): 13 s on 4 vCPUs (AMD EPYC).", "Together these used 25 vCPU-minutes."]}}